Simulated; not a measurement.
{"formula": "La4Cu6MnS10", "space_group": "P-1", "property": "relaxed structure and ground state", "method": {"name": "PBE+D3", "program": "dft", "in_general": "The crystal is relaxed with density functional theory in a plane-wave PAW code, using PBE+D3, with spin. That is PBE, a GGA functional, with the D3(BJ) correction for dispersion forces. DFT starts from a learned potential's guess (PET-MAD or PET-OMat) where that lies near the starting structure, and from the starting structure too where the guess goes far. A few collinear magnetic orders are tried wherever a moment survives, and the relaxation keeps the starting symmetry unless such an order lowers it. All this is at 0 K, for perfectly ordered crystals, without zero-point energy, spin–orbit coupling or a Hubbard U."}, "caution": "Some of these results are doubtful; see the notes after them.", "values": {"volume_Å3_per_atom": 18.61, "density_g_per_cm3": 5.58, "formation_energy_eV_per_atom": -1.245, "band_gap_eV": 1.22, "least_direct_gap_eV": 1.27, "magnetic_order": "antiferromagnetic", "net_spin_moment_μB_per_formula_unit": 0.0, "largest_atomic_spin_moment_μB": 4.09}, "structure": {"cell": {"a": 6.46, "b": 7.246, "c": 8.738, "alpha": 83.3, "beta": 74.32, "gamma": 89.89}, "sites": [["La", "2i", 0.2263, 0.4265, 0.6751], ["La", "2i", 0.4425, 0.0891, 0.2536], ["Cu", "2i", 0.0512, 0.8329, 0.5475], ["Cu", "2i", 0.1739, 0.406, 0.0743], ["Cu", "2i", 0.2699, 0.7128, 0.1546], ["Mn", "1a", 0, 0, 0], ["S", "2i", 0.019, 0.9198, 0.2832], ["S", "2i", 0.1894, 0.4138, 0.333], ["S", "2i", 0.1789, 0.6929, 0.916], ["S", "2i", 0.3717, 0.2016, 0.928], ["S", "2i", 0.4104, 0.7714, 0.498]], "relaxed_in": "PBE+D3", "starting_structure": "a measured one from the Crystallography Open Database", "before_relaxation": {"space_group": "P-1", "cell": {"a": 6.608, "b": 7.325, "c": 8.784, "alpha": 83.46, "beta": 74.4, "gamma": 90}, "sites": [["La", "2i", 0.2226, 0.4264, 0.6741], ["La", "2i", 0.4391, 0.0902, 0.2543], ["Cu", "2i", 0.0617, 0.8378, 0.5549], ["Cu", "2i", 0.1653, 0.4006, 0.0739], ["Cu", "2i", 0.2822, 0.6996, 0.1607], ["Mn", "1a", 0, 0, 0], ["S", "2i", 0.028, 0.9134, 0.2838], ["S", "2i", 0.182, 0.4085, 0.3344], ["S", "2i", 0.1878, 0.6903, 0.9166], ["S", "2i", 0.3669, 0.199, 0.9267], ["S", "2i", 0.4161, 0.7692, 0.4976]]}}, "measured": ["Measured at an unlisted temperature: a = 6.608 Å, b = 7.325 Å, c = 8.784 Å, α = 83.46°, β = 74.40° and γ = 90.00° (Ijjaali et al., Journal of Solid State Chemistry 172, 127, 2003; COD 1531571). The relaxed volume is 3.9% smaller. In the measured cell, the relaxed fractional coordinates put every atom within 0.15 Å of its measured place."], "notes_on_the_results": {"notes": ["Relaxed La₄Cu₆MnS₁₀: space group P-1, 21 atoms in the primitive cell, 18.61 Å³ per atom, 5.58 g/cm³", "Neighbours: La1 has 7 S at 2.86 to 3.07 Å and 4 Cu at 3.24 to 3.40 Å [2 more S at 3.82 to 3.93 Å]. La2 has 7 S at 2.85 to 3.02 Å and 4 Cu at 3.24 to 3.44 Å [1 more S at 3.98 Å]. Cu1 has 4 S at 2.29 to 2.42 Å, 1 Cu at 2.61 Å and 3 La (1 at 3.28, 1 at 3.33 and 1 at 3.44 Å) [CuS₄ tetrahedron, angles 102 to 117°]. Cu2 has 4 S at 2.24 to 2.37 Å, 1 Cu at 2.53 Å, 3 La (1 at 3.24, 1 at 3.37 and 1 at 3.40 Å) and 1 Mn at 3.35 Å [1 more Cu at 3.12 Å]. Cu3 has 4 S at 2.29 to 2.48 Å, 1 Cu at 2.53 Å, 1 Mn at 3.13 Å and 2 La at 3.24 and 3.25 Å [CuS₄ tetrahedron, angles 103 to 119°]. Mn has 6 S (2 at 2.51, 2 at 2.60 and 2 at 2.70 Å) [MnS₆ octahedron, angles 85 to 95°]. S1 has 3 Cu (1 at 2.35, 1 at 2.39 and 1 at 2.42 Å), 1 Mn at 2.51 Å and 2 La at 2.90 and 2.94 Å. S2 has 3 Cu (1 at 2.30, 1 at 2.32 and 1 at 2.48 Å) and 3 La (1 at 2.91, 1 at 2.94 and 1 at 3.07 Å). S3 has 3 Cu (1 at 2.33, 1 at 2.35 and 1 at 2.37 Å), 1 Mn at 2.60 Å and 2 La at 2.86 and 2.97 Å. S4 has 2 Cu at 2.24 and 2.29 Å (112° apart), 1 Mn at 2.70 Å and 3 La (1 at 2.85, 1 at 2.95 and 1 at 3.02 Å). S5 has 1 Cu at 2.29 Å and 4 La at 2.86 to 2.92 Å. The shortest La–Mn distance is 3.78 Å.", "Formation energy: −1.245 eV per atom, from double hcp La (space group P6_3/mmc), fcc Cu (space group Fm-3m), antiferromagnetic γ-Mn (space group I4/mmm, not its usual form) and orthorhombic S₈ (space group Fddd).", "D3's coefficients for Mn aren't steady in this crystal. As its lengths go from 85% to 102%, their change moves D3's energy by 12.4 meV per atom, by the program s-dftd3. In our tests of HSE06+D3, crystals in which it moved by over 8 meV per atom typically came out 2% larger in volume than in r²SCAN+rVV10, and others 3% smaller. So this cell and its energy may be false.", "Magnetism: antiferromagnetic, with no net moment. Spins are opposed in all of the Mn–Mn pairs at 6.46 Å and in all at 7.25 Å. The spins form alternating (111) layers, 4.6 Å apart. The moments within atomic spheres, whose radii are about 0.4 of each atom's shortest bond and so grow with it, are Mn ±4.09 μB. With these spins parallel, the net moment is 5.00 μB per formula unit, which counts the spin outside the spheres too.", "This is the lowest state found from eight collinear starts. On the structure relaxed from parallel spins, rougher runs with fewer k-points give the states these energies in meV per Mn, by the share of Mn–Mn pairs that are opposed: this order (all at 6.46 Å, all at 7.25 Å and all at 8.74 Å), −9.5; none at 6.46 Å, all at 7.25 Å and all at 8.74 Å, −8.4; all at 6.46 Å, none at 7.25 Å and all at 8.74 Å, −7.4; none at 6.46 Å, none at 7.25 Å and all at 8.74 Å, −6.3; parallel, 0. With the full k-points, and relaxed only where that promised a gain, this state lies 9.8 meV per Mn below parallel spins. Relaxing this order promised next to no gain, so its structure is the one to which the parallel start relaxed. The list leaves out further states, from −5.9 up.", "Band gap (PBE+D3): 1.22 eV, indirect. The least direct gap is 1.27 eV. That is in the zone of the magnetic cell, which is twice as large as the crystal's primitive cell and folds its bands."], "on_the_method": {"caveats": ["D3's coefficients for Mn aren't steady in this crystal. As its lengths go from 85% to 102%, their change moves D3's energy by 12.4 meV per atom, by the program s-dftd3. In our tests of HSE06+D3, crystals in which it moved by over 8 meV per atom typically came out 2% larger in volume than in r²SCAN+rVV10, and others 3% smaller. So this cell and its energy may be false.", "D3's coefficients change steeply with this crystal's size, which may have given it a false cell, energy, modulus or magnetic order."]}}, "run_times": {"this_calculation": ["The learned potential PET-OMat, first guess at the structure, which DFT may not use (21 atoms): 13 s on 4 vCPUs (AMD EPYC).", "PBE+D3 single point, 2 runs (21 atoms, 30 k-points, spin-polarised): 14 s (light settings) and 29 s on 4 vCPUs (AMD EPYC).", "PBE+D3 single point, 16 runs (spin-polarised): from 8 s (21 atoms, 36 k-points, light settings) to 46 s (42 atoms, 60 k-points) on 16 vCPUs, summing to 5.7 min.", "PBE+D3 relaxation, 2 runs (21 atoms, spin-polarised): 23 s (48 k-points, 3 steps) and 52 s (30 k-points, 7 steps) on 16 vCPUs (AMD EPYC).", "PBE+D3 single point with band energies, 3 runs (42 atoms, 60 k-points, spin-polarised): from 61 s (bands at 30 k-points) to 2.5 min (bands at 77 k-points) on 16 vCPUs (AMD EPYC), summing to 5.6 min.", "s-dftd3, D3 dispersion energies at several volumes (21 atoms): 1 s on 4 vCPUs (AMD EPYC).", "Together these used 3.4 vCPU-hours."]}}